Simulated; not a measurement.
{"formula": "C12H8N2O6U", "space_group": "Cc", "property": "refractive index and optical absorption", "method": {"name": "r²SCAN+rVV10 by independent particles, moved to HSE06's gap, without excitons, local fields, phonons or spin–orbit coupling", "program": "dft", "known_error": "In our tests on 54 crystals with direct gaps over 1.2 eV, it missed the refractive index measured below the gap by 3% on average, while Abbe numbers were about a quarter too high, and absorption near the edge was often only half the measured."}, "notes": ["The onsets share the error of HSE06's gap.", "Coordinates of k are in the reciprocal axes of the conventional cell.", "The remaining notes are on the crystal's structure and ground state.", "The gap in r²SCAN+rVV10 is typically 20 to 30% too narrow, by our tests.", "With spin–orbit coupling a gap in r²SCAN+rVV10 is usually too narrow, so it needn't be nearer the real one than the gap without."], "caution": "Some of these results are doubtful; see the notes after them.", "structure": {"cell": {"a": 8.397, "b": 12.395, "c": 11.83, "beta": 98.38}, "sites": [["N", "4a", 0, 0.0228, 0], ["N", "4a", 0.0089, 0.3342, 0.0241], ["H", "4a", 0.0792, 0.3942, 0.1865], ["H", "4a", 0.1085, 0.004, 0.8566], ["H", "4a", 0.1032, 0.239, 0.6215], ["H", "4a", 0.1619, 0.1313, 0.2509], ["H", "4a", 0.159, 0.2874, 0.4235], ["H", "4a", 0.3242, 0.1563, 0.7569], ["H", "4a", 0.3753, 0.0732, 0.9477], ["H", "4a", 0.404, 0.1387, 0.1492], ["U", "4a", 0.2375, 0.4144, 0.9261], ["C", "4a", 0.0164, 0.0568, 0.1089], ["C", "4a", 0.1273, 0.0303, 0.9447], ["C", "4a", 0.1583, 0.1007, 0.1649], ["C", "4a", 0.2176, 0.2206, 0.5941], ["C", "4a", 0.2467, 0.2458, 0.4845], ["C", "4a", 0.275, 0.0701, 0.9956], ["C", "4a", 0.291, 0.1061, 0.1077], ["C", "4a", 0.3396, 0.1729, 0.6692], ["C", "4a", 0.3694, 0.4555, 0.6651], ["C", "4a", 0.3947, 0.219, 0.4537], ["C", "4a", 0.4408, 0.2506, 0.3401], ["C", "4a", 0.483, 0.1454, 0.6311], ["O", "4a", 0.0745, 0.2933, 0.8202], ["O", "4a", 0.1053, 0.4792, 0.3716], ["O", "4a", 0.2478, 0.5034, 0.1063], ["O", "4a", 0.3651, 0.307, 0.9816], ["O", "4a", 0.3759, 0.4223, 0.7663], ["O", "4a", 0.3588, 0.3128, 0.2758]], "relaxed_in": "r²SCAN+rVV10", "starting_structure": "a measured one from the Crystallography Open Database"}, "values": {"refractive_index_at_long_wavelengths": 1.79, "electronic_permittivity": 3.2, "refractive_index_at_589_nm": 1.83, "refractive_index_at_589_nm_by_polarisation": {"along b": 1.69, "at 35° from c": 1.88, "at 27° from a": 1.91}, "birefringence_at_long_wavelengths": 0.195, "birefringence_at_589_nm": 0.216, "abbe_number": 29, "onset_of_direct_absorption_at_1_per_μm_eV": 4.11, "onset_above_band_gap_eV": 0.03, "onset_of_direct_absorption_at_10_per_μm_eV": 4.98, "direct_absorption_at_589_nm_per_μm": 0, "efficiency_of_an_ideal_solar_cell_0.5_μm_thick_by_direct_absorption_percent": 0.0}, "ground_state": {"method": "r²SCAN+rVV10", "program": "dft", "energy_above_hull_meV_per_atom": 213, "magnetic_order": "none"}, "notes_on_the_results": {"notes": ["Every transition is moved up by 1.67 eV, which makes the least direct gap 4.09 eV, as in HSE06. That is also its band gap, to within 0.02 eV.", "The transition across r²SCAN+rVV10's least direct gap, at a point near k = (0.72, 0, −0.37), is forbidden or nearly so: its Kane energy 2|p|²/m is under 0.01 eV. The first transition at that point whose mean Kane energy is 1 eV or more lies 2.03 eV higher.", "Some polarisation reaches 1 per μm at 4.10 eV, and each has done so by 4.35 eV. But they don't all reach it at once until 4.57 eV.", "Up to 11 eV, the mean ε₂, smoothed by 0.1 eV, has 5 peaks, of which the lowest in energy and the most prominent are 0.32 at 4.3 eV, 6.5 at 6.1 eV, 5.1 at 6.9 eV and 2.6 at 9.2 eV.", "Local fields would lower the index and the absorption most for light polarised perpendicular to its chains. With an empty 5f shell, the real absorption can begin far under HSE06's gap. UO₃'s begins about 1 eV under it (Wei et al., Chem. Sci. 16, 6744, 2025), and uranyl salts absorb from 2.5 eV (Skrodzki et al., Sci. Rep. 8, 11629, 2018), though our HSE06 gives UO₂F₂ a gap of 5.0 eV. If p, d or f levels of uranium form a band edge, spin–orbit coupling mixes them, which can brighten a weak or forbidden transition, though not one that parity forbids, and can shrink the spread between polarisations. r²SCAN+rVV10 misplaces the f levels of uranium, so the transitions from or to them are unreliable.", "Spin–orbit coupling, which is left out, narrows the least direct gap by 0.23 eV, and may move the onsets by as much.", "A uranyl group also absorbs light from about 2.5 eV (Skrodzki et al., 2018, Sci. Rep. 8, 11629), by an excitation within the group, which a band gap leaves out.", "The remaining notes are on the crystal's structure and ground state.", "Its volume ends 6% smaller than in the measured structure from which it began. The calculation leaves out thermal and zero-point expansion."]}, "run_times": {"this_property": ["HSE06 single point with band energies (58 atoms, 18 k-points, bands at 7 k-points): 6.3 min on 32 vCPUs (AMD EPYC).", "r²SCAN+rVV10 single point with independent-particle optics, 2 runs (58 atoms, 30 k-points): 74 s (1 k-point for the optics, 100 empty bands) and 11 min (169 empty bands, k·p interpolation between the k-points) on 16 vCPUs (AMD EPYC).", "Together these used 6.7 vCPU-hours."]}}